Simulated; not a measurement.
{"material": "amorphous Ga₂O₃ on GaN", "family": "amorphous insulators on GaN and silicon carbide", "design": {"channel": "GaN", "host": "Ga", "guest": null, "share": 0.1, "nitrogen": 0}, "what": "one periodic stack of amorphous Ga₂O₃ and GaN(0001), with two interfaces", "formula": "Ga172H18N120O87", "method": "Quenched from the melt with the learned potential PET-MAD, and partly relaxed in r²SCAN with the channel's inner planes held. The barriers use this stack's line-up, HSE06 edges for the channel, and dielectric-dependent PBE0 edges for the vibrating glass. The channel is two mirrored halves, whose backs are capped with hydrogen and face each other across a gap.", "check_against_measurements": {"summary": "Barriers for holes were compared with 18 photoemission values from three groups, mostly of simple oxides on GaN. A change of insulator within one group's values was 0.63 eV off, against 1.03 eV for predicting no change, but among the metal oxides alone it was hardly better than predicting no change. Barriers for electrons failed the same check (1.6 eV off, no better than no change), and oxynitrides, the interface's own dipole and the other properties are unchecked.", "properties": {"barrier for holes": {"bar": "missed, with an error in a change of 0.63 eV, where 0.5 was allowed and predicting no change gives 1.03", "least_change_taken_as_resolved": "0.65 eV"}}, "failed": {"barrier for electrons": "an error in a change of 1.63 eV, against a bar of 0.50 and 1.60 for predicting no change"}}, "caveats": ["The hybrid's gaps of these glasses can miss those of real films by about 2 eV either way. Silica's is 9.9 eV against a measured 8.9 (Afanas'ev and Stesmans, 2000), and MgO's barriers on GaN are 2.3 eV for holes and 0.1 for electrons, against a measured 1.2 and 2.8 (Supardan and colleagues, 2019)."], "caution": "Some of these results are doubtful; see the notes after them.", "against_photoemission": "In this design's mean, the insulator's conduction edge over the channel's valence edge is 0.14 eV below one group's measured value, and the barrier for holes is 0.17 eV below one group's measured value.", "quench_ps": 13.8, "barriers_ev": {"electrons": 0.74, "holes": 0.791}, "r2scan_gap_at_one_k_point_ev": 1.938, "largest_force_left_ev_angstrom": 0.095, "structure_from_learned_potential": {"lattice_angstrom": [[9.567, 5.524, 0.0], [-9.567, 5.524, 0.0], [0.0, 0.0, 47.449]], "sites_fractional": [["Ga", 0.0041, 0.499, 0.5922], ["Ga", 0.1672, 0.8275, 0.5917], ["Ga", 0.0075, 0.9939, 0.5917], ["Ga", 0.1679, 0.3281, 0.5887], ["Ga", 0.3384, 0.6671, 0.5897], ["Ga", 0.3358, 0.1674, 0.5895], ["Ga", 0.5024, 0.4982, 0.5868], ["Ga", 0.6695, 0.8356, 0.5902], ["Ga", 0.5034, 0.0003, 0.5915], ["Ga", 0.6671, 0.3294, 0.5929], ["Ga", 0.8349, 0.6604, 0.593], ["Ga", 0.8376, 0.1647, 0.5911], ["N", 0.1702, 0.6639, 0.5776], ["N", 0.3341, 0.9974, 0.5783], ["N", 0.1673, 0.1614, 0.5764], ["N", 0.3332, 0.4976, 0.5764], ["N", 0.5024, 0.8345, 0.577], ["N", 0.5045, 0.3318, 0.5764], ["N", 0.672, 0.6686, 0.5779], ["N", 0.8405, 0.9983, 0.5783], ["N", 0.6721, 0.1667, 0.578], ["N", 0.8349, 0.4944, 0.5786], ["N", 0.9992, 0.8264, 0.5781], ["N", 0.0017, 0.3319, 0.578], ["Ga", 0.1667, 0.6663, 0.5366], ["Ga", 0.3333, 0.9991, 0.5369], ["Ga", 0.1664, 0.1654, 0.5359], ["Ga", 0.3328, 0.4999, 0.5356], ["Ga", 0.5002, 0.834, 0.5362], ["Ga", 0.5011, 0.3325, 0.5358], ["Ga", 0.6689, 0.6679, 0.5365], ["Ga", 0.8348, 0.0001, 0.5368], ["Ga", 0.6675, 0.1673, 0.5369], ["Ga", 0.8333, 0.499, 0.5374], ["Ga", 0.9996, 0.8322, 0.537], ["Ga", 0.9996, 0.3335, 0.5366], ["N", 0.0, 0.5, 0.5231], ["N", 0.1667, 0.8333, 0.5231], ["N", 0.0, 0.0, 0.5231], ["N", 0.1667, 0.3333, 0.5231], ["N", 0.3333, 0.6667, 0.5231], ["N", 0.3333, 0.1667, 0.5231], ["N", 0.5, 0.5, 0.5231], ["N", 0.6667, 0.8333, 0.5231], ["N", 0.5, 0.0, 0.5231], ["N", 0.6667, 0.3333, 0.5231], ["N", 0.8333, 0.6667, 0.5231], ["N", 0.8333, 0.1667, 0.5231], ["Ga", 0.0, 0.5, 0.4818], ["Ga", 0.1667, 0.8333, 0.4818], ["Ga", 0.0, 0.0, 0.4818], ["Ga", 0.1667, 0.3333, 0.4818], ["Ga", 0.3333, 0.6667, 0.4818], ["Ga", 0.3333, 0.1667, 0.4818], ["Ga", 0.5, 0.5, 0.4818], ["Ga", 0.6667, 0.8333, 0.4818], ["Ga", 0.5, 0.0, 0.4818], ["Ga", 0.6667, 0.3333, 0.4818], ["Ga", 0.8333, 0.6667, 0.4818], ["Ga", 0.8333, 0.1667, 0.4818], ["N", 0.1667, 0.6667, 0.4684], ["N", 0.3333, 1.0, 0.4684], ["N", 0.1667, 0.1667, 0.4684], ["N", 0.3333, 0.5, 0.4684], ["N", 0.5, 0.8333, 0.4684], ["N", 0.5, 0.3333, 0.4684], ["N", 0.6667, 0.6667, 0.4684], ["N", 0.8333, 1.0, 0.4684], ["N", 0.6667, 0.1667, 0.4684], ["N", 0.8333, 0.5, 0.4684], ["N", 0.0, 0.8333, 0.4684], ["N", 1.0, 0.3333, 0.4684], ["Ga", 0.1667, 0.6667, 0.4271], ["Ga", 0.3333, 1.0, 0.4271], ["Ga", 0.1667, 0.1667, 0.4271], ["Ga", 0.3333, 0.5, 0.4271], ["Ga", 0.5, 0.8333, 0.4271], ["Ga", 0.5, 0.3333, 0.4271], ["Ga", 0.6667, 0.6667, 0.4271], ["Ga", 0.8333, 1.0, 0.4271], ["Ga", 0.6667, 0.1667, 0.4271], ["Ga", 0.8333, 0.5, 0.4271], ["Ga", 0.0, 0.8333, 0.4271], ["Ga", 1.0, 0.3333, 0.4271], ["N", 0.0, 0.5, 0.4136], ["N", 0.1667, 0.8333, 0.4136], ["N", 0.0, 0.0, 0.4136], ["N", 0.1667, 0.3333, 0.4136], ["N", 0.3333, 0.6667, 0.4136], ["N", 0.3333, 0.1667, 0.4136], ["N", 0.5, 0.5, 0.4136], ["N", 0.6667, 0.8333, 0.4136], ["N", 0.5, 0.0, 0.4136], ["N", 0.6667, 0.3333, 0.4136], ["N", 0.8333, 0.6667, 0.4136], ["N", 0.8333, 0.1667, 0.4136], ["Ga", 0.0, 0.5, 0.3724], ["Ga", 0.1667, 0.8333, 0.3724], ["Ga", 0.0, 0.0, 0.3724], ["Ga", 0.1667, 0.3333, 0.3724], ["Ga", 0.3333, 0.6667, 0.3724], ["Ga", 0.3333, 0.1667, 0.3724], ["Ga", 0.5, 0.5, 0.3724], ["Ga", 0.6667, 0.8333, 0.3724], ["Ga", 0.5, 0.0, 0.3724], ["Ga", 0.6667, 0.3333, 0.3724], ["Ga", 0.8333, 0.6667, 0.3724], ["Ga", 0.8333, 0.1667, 0.3724], ["N", 0.1667, 0.6667, 0.3589], ["N", 0.3333, 1.0, 0.3589], ["N", 0.1667, 0.1667, 0.3589], ["N", 0.3333, 0.5, 0.3589], ["N", 0.5, 0.8333, 0.3589], ["N", 0.5, 0.3333, 0.3589], ["N", 0.6667, 0.6667, 0.3589], ["N", 0.8333, 1.0, 0.3589], ["N", 0.6667, 0.1667, 0.3589], ["N", 0.8333, 0.5, 0.3589], ["N", 0.0, 0.8333, 0.3589], ["N", 1.0, 0.3333, 0.3589], ["H", 0.3333, 1.0, 0.3374], ["H", 0.1667, 0.1667, 0.3374], ["H", 0.3333, 0.5, 0.3374], ["H", 0.5, 0.8333, 0.3374], ["H", 0.6667, 0.6667, 0.3374], ["H", 0.6667, 0.1667, 0.3374], ["H", 0.8333, 0.5, 0.3374], ["H", 0.0, 0.8333, 0.3374], ["H", 1.0, 0.3333, 0.3374], ["Ga", 0.994, 0.497, 0.9999], ["Ga", 0.1657, 0.8299, 0.0024], ["Ga", 0.0014, 0.002, 0.0002], ["Ga", 0.171, 0.3294, 0.9989], ["Ga", 0.3294, 0.6601, 0.0005], ["Ga", 0.3299, 0.1628, 0.0007], ["Ga", 0.5012, 0.5016, 0.0014], ["Ga", 0.6665, 0.8264, 0.9988], ["Ga", 0.5007, 0.9986, 0.0019], ["Ga", 0.6672, 0.333, 0.9996], ["Ga", 0.829, 0.662, 0.9988], ["Ga", 0.8308, 0.1637, 0.0016], ["N", 0.163, 0.6612, 0.0141], ["N", 0.3332, 0.9977, 0.0145], ["N", 0.1664, 0.1645, 0.0146], ["N", 0.3311, 0.4965, 0.0144], ["N", 0.4992, 0.8289, 0.0123], ["N", 0.499, 0.3305, 0.0123], ["N", 0.6688, 0.6663, 0.0146], ["N", 0.831, 0.9964, 0.0136], ["N", 0.6658, 0.167, 0.0143], ["N", 0.8303, 0.4975, 0.014], ["N", 0.9973, 0.8312, 0.0123], ["N", 0.0019, 0.3319, 0.0117], ["Ga", 0.1663, 0.6655, 0.055], ["Ga", 0.3334, 0.0001, 0.0553], ["Ga", 0.1666, 0.1667, 0.0551], ["Ga", 0.3328, 0.4993, 0.0549], ["Ga", 0.5004, 0.8323, 0.0543], ["Ga", 0.5002, 0.3331, 0.0543], ["Ga", 0.6675, 0.6672, 0.0549], ["Ga", 0.8328, 0.9989, 0.0546], ["Ga", 0.6668, 0.1674, 0.0552], ["Ga", 0.8329, 0.5, 0.0547], ["Ga", 0.9988, 0.8328, 0.0543], ["Ga", 0.0012, 0.3336, 0.054], ["N", 0.0, 0.5, 0.0682], ["N", 0.1667, 0.8333, 0.0682], ["N", 0.0, 0.0, 0.0682], ["N", 0.1667, 0.3333, 0.0682], ["N", 0.3333, 0.6667, 0.0682], ["N", 0.3333, 0.1667, 0.0682], ["N", 0.5, 0.5, 0.0682], ["N", 0.6667, 0.8333, 0.0682], ["N", 0.5, 0.0, 0.0682], ["N", 0.6667, 0.3333, 0.0682], ["N", 0.8333, 0.6667, 0.0682], ["N", 0.8333, 0.1667, 0.0682], ["Ga", 0.0, 0.5, 0.1095], ["Ga", 0.1667, 0.8333, 0.1095], ["Ga", 0.0, 0.0, 0.1095], ["Ga", 0.1667, 0.3333, 0.1095], ["Ga", 0.3333, 0.6667, 0.1095], ["Ga", 0.3333, 0.1667, 0.1095], ["Ga", 0.5, 0.5, 0.1095], ["Ga", 0.6667, 0.8333, 0.1095], ["Ga", 0.5, 0.0, 0.1095], ["Ga", 0.6667, 0.3333, 0.1095], ["Ga", 0.8333, 0.6667, 0.1095], ["Ga", 0.8333, 0.1667, 0.1095], ["N", 0.1667, 0.6667, 0.123], ["N", 0.3333, 1.0, 0.123], ["N", 0.1667, 0.1667, 0.123], ["N", 0.3333, 0.5, 0.123], ["N", 0.5, 0.8333, 0.123], ["N", 0.5, 0.3333, 0.123], ["N", 0.6667, 0.6667, 0.123], ["N", 0.8333, 1.0, 0.123], ["N", 0.6667, 0.1667, 0.123], ["N", 0.8333, 0.5, 0.123], ["N", 0.0, 0.8333, 0.123], ["N", 1.0, 0.3333, 0.123], ["Ga", 0.1667, 0.6667, 0.1642], ["Ga", 0.3333, 1.0, 0.1642], ["Ga", 0.1667, 0.1667, 0.1642], ["Ga", 0.3333, 0.5, 0.1642], ["Ga", 0.5, 0.8333, 0.1642], ["Ga", 0.5, 0.3333, 0.1642], ["Ga", 0.6667, 0.6667, 0.1642], ["Ga", 0.8333, 1.0, 0.1642], ["Ga", 0.6667, 0.1667, 0.1642], ["Ga", 0.8333, 0.5, 0.1642], ["Ga", 0.0, 0.8333, 0.1642], ["Ga", 1.0, 0.3333, 0.1642], ["N", 0.0, 0.5, 0.1777], ["N", 0.1667, 0.8333, 0.1777], ["N", 0.0, 0.0, 0.1777], ["N", 0.1667, 0.3333, 0.1777], ["N", 0.3333, 0.6667, 0.1777], ["N", 0.3333, 0.1667, 0.1777], ["N", 0.5, 0.5, 0.1777], ["N", 0.6667, 0.8333, 0.1777], ["N", 0.5, 0.0, 0.1777], ["N", 0.6667, 0.3333, 0.1777], ["N", 0.8333, 0.6667, 0.1777], ["N", 0.8333, 0.1667, 0.1777], ["Ga", 0.0, 0.5, 0.2189], ["Ga", 0.1667, 0.8333, 0.2189], ["Ga", 0.0, 0.0, 0.2189], ["Ga", 0.1667, 0.3333, 0.2189], ["Ga", 0.3333, 0.6667, 0.2189], ["Ga", 0.3333, 0.1667, 0.2189], ["Ga", 0.5, 0.5, 0.2189], ["Ga", 0.6667, 0.8333, 0.2189], ["Ga", 0.5, 0.0, 0.2189], ["Ga", 0.6667, 0.3333, 0.2189], ["Ga", 0.8333, 0.6667, 0.2189], ["Ga", 0.8333, 0.1667, 0.2189], ["N", 0.1667, 0.6667, 0.2324], ["N", 0.3333, 1.0, 0.2324], ["N", 0.1667, 0.1667, 0.2324], ["N", 0.3333, 0.5, 0.2324], ["N", 0.5, 0.8333, 0.2324], ["N", 0.5, 0.3333, 0.2324], ["N", 0.6667, 0.6667, 0.2324], ["N", 0.8333, 1.0, 0.2324], ["N", 0.6667, 0.1667, 0.2324], ["N", 0.8333, 0.5, 0.2324], ["N", 0.0, 0.8333, 0.2324], ["N", 1.0, 0.3333, 0.2324], ["H", 0.3333, 1.0, 0.2539], ["H", 0.1667, 0.1667, 0.2539], ["H", 0.3333, 0.5, 0.2539], ["H", 0.5, 0.8333, 0.2539], ["H", 0.6667, 0.6667, 0.2539], ["H", 0.6667, 0.1667, 0.2539], ["H", 0.8333, 0.5, 0.2539], ["H", 0.0, 0.8333, 0.2539], ["H", 1.0, 0.3333, 0.2539], ["Ga", 0.6621, 0.1626, 0.9453], ["Ga", 0.4946, 0.3857, 0.7091], ["O", 0.2455, 0.8503, 0.721], ["Ga", 0.5179, 0.6649, 0.6439], ["O", 0.6519, 0.1283, 0.9077], ["O", 0.5297, 0.0286, 0.6296], ["Ga", 0.8136, 0.4895, 0.7161], ["Ga", 0.0379, 0.8216, 0.7202], ["O", 0.0226, 0.8415, 0.7603], ["O", 0.5079, 0.5447, 0.9645], ["O", 0.9456, 0.7961, 0.8103], ["O", 0.9068, 0.654, 0.8641], ["O", 0.0399, 0.0049, 0.6316], ["Ga", 0.8515, 0.0245, 0.8362], ["Ga", 0.9671, 0.5358, 0.8461], ["O", 0.6964, 0.8289, 0.96], ["Ga", 0.1855, 0.3607, 0.6983], ["Ga", 0.3456, 0.5069, 0.9435], ["O", 0.6901, 0.3286, 0.9599], ["O", 0.17, 0.4255, 0.8047], ["O", 0.5356, 0.0218, 0.7368], ["Ga", 0.7409, 0.634, 0.8811], ["Ga", 0.0101, 0.1467, 0.6449], ["O", 0.1412, 0.6232, 0.6782], ["O", 0.2951, 0.6285, 0.9617], ["O", 0.1314, 0.0251, 0.714], ["O", 0.1837, 0.9516, 0.8574], ["O", 0.7892, 0.7744, 0.9092], ["O", 0.9839, 0.5228, 0.961], ["O", 0.2098, 0.2735, 0.7666], ["O", 0.8283, 0.5304, 0.7779], ["O", 0.8498, 0.095, 0.7263], ["Ga", 0.3118, 0.0477, 0.7121], ["O", 0.9913, 0.6248, 0.7266], ["Ga", 0.9269, 0.9453, 0.8971], ["O", 0.3219, 0.3963, 0.8558], ["Ga", 0.4825, 0.1512, 0.6486], ["O", 0.8724, 0.841, 0.7171], ["O", 0.9331, 0.3009, 0.7745], ["O", 0.0299, 0.5114, 0.6311], ["Ga", 0.5708, 0.7533, 0.7582], ["O", 0.6666, 0.9196, 0.8236], ["Ga", 0.3308, 0.9866, 0.9481], ["O", 0.9048, 0.3634, 0.9086], ["Ga", 0.6748, 0.4878, 0.6528], ["O", 0.1439, 0.8056, 0.6297], ["O", 0.4886, 0.8443, 0.776], ["Ga", 0.8319, 0.0019, 0.948], ["Ga", 0.9598, 0.0305, 0.7053], ["O", 0.1921, 0.8254, 0.9637], ["O", 0.3538, 0.0664, 0.7582], ["O", 0.5325, 0.8757, 0.8773], ["O", 0.6439, 0.8399, 0.6292], ["O", 0.807, 0.9589, 0.6758], ["Ga", 0.5648, 0.1969, 0.75], ["O", 0.7303, 0.7511, 0.7717], ["O", 0.2884, 0.6074, 0.7382], ["Ga", 0.5487, 0.767, 0.851], ["Ga", 0.0626, 0.2529, 0.7908], ["Ga", 0.2701, 0.0714, 0.8897], ["O", 0.3466, 0.1894, 0.6281], ["O", 0.1664, 0.305, 0.6276], ["Ga", 0.2798, 0.7478, 0.8121], ["O", 0.2208, 0.3272, 0.9613], ["O", 0.3456, 0.9782, 0.9108], ["Ga", 0.1563, 0.6604, 0.9466], ["Ga", 0.6565, 0.539, 0.7663], ["O", 0.875, 0.0673, 0.9118], ["Ga", 0.1477, 0.9382, 0.6539], ["Ga", 0.338, 0.2086, 0.7773], ["Ga", 0.4928, 0.007, 0.8862], ["O", 0.7984, 0.628, 0.9607], ["O", 0.4868, 0.5644, 0.9141], ["O", 0.624, 0.0615, 0.6799], ["Ga", 0.0903, 0.4811, 0.8992], ["O", 0.3174, 0.2431, 0.9084], ["Ga", 0.355, 0.8876, 0.7542], ["O", 0.2978, 0.1213, 0.9623], ["Ga", 0.8309, 0.1909, 0.8918], ["Ga", 0.6873, 0.0076, 0.6502], ["Ga", 0.3596, 0.414, 0.8921], ["Ga", 0.0149, 0.7035, 0.7856], ["Ga", 0.8215, 0.4917, 0.9389], ["O", 0.7595, 0.3168, 0.7327], ["O", 0.4924, 0.3623, 0.6702], ["O", 0.0061, 0.0461, 0.9622], ["O", 0.9457, 0.0604, 0.7999], ["Ga", 0.9095, 0.8865, 0.7819], ["O", 0.6378, 0.3199, 0.6319], ["O", 0.0971, 0.4906, 0.8605], ["O", 0.647, 0.173, 0.7865], ["O", 0.3227, 0.0426, 0.6715], ["O", 0.9185, 0.9302, 0.8583], ["Ga", 0.1943, 0.5484, 0.65], ["O", 0.0272, 0.7994, 0.6781], ["O", 0.7975, 0.1374, 0.9629], ["Ga", 0.1546, 0.6195, 0.7174], ["O", 0.7114, 0.512, 0.9118], ["O", 0.2895, 0.4659, 0.6678], ["Ga", 0.3403, 0.0561, 0.8334], ["O", 0.828, 0.6262, 0.6312], ["O", 0.501, 0.0221, 0.9627], ["O", 0.4423, 0.1218, 0.8662], ["O", 0.8729, 0.1707, 0.8562], ["O", 0.8176, 0.5032, 0.6773], ["O", 0.5306, 0.3382, 0.7691], ["O", 0.4889, 0.5632, 0.7658], ["O", 0.0908, 0.6793, 0.8224], ["Ga", 0.2391, 0.4808, 0.8396], ["O", 0.3706, 0.6722, 0.8317], ["Ga", 0.6602, 0.6421, 0.9373], ["Ga", 0.7202, 0.7834, 0.695], ["O", 0.3557, 0.6616, 0.6293], ["O", 0.8247, 0.3897, 0.8297], ["Ga", 0.9881, 0.6378, 0.6565], ["O", 0.6655, 0.5217, 0.7254], ["O", 0.132, 0.6546, 0.9101], ["O", 0.8514, 0.1424, 0.6304], ["O", 0.286, 0.152, 0.8123], ["O", 0.6042, 0.8138, 0.7202], ["O", 0.4038, 0.9425, 0.8181], ["Ga", 0.1807, 0.1637, 0.9397], ["Ga", 0.3067, 0.4643, 0.7541], ["Ga", 0.6554, 0.0026, 0.7133], ["O", 0.6298, 0.6609, 0.8565], ["O", 0.4965, 0.5028, 0.6258], ["Ga", 0.5796, 0.9949, 0.8018], ["O", 0.0591, 0.3976, 0.7157], ["O", 0.3348, 0.3859, 0.7195], ["O", 0.2178, 0.4335, 0.9119], ["Ga", 0.8082, 0.3531, 0.7931], ["O", 0.4804, 0.2162, 0.7155], ["O", 0.0709, 0.188, 0.6815], ["Ga", 0.3469, 0.3478, 0.6451], ["Ga", 0.903, 0.2762, 0.7363], ["Ga", 0.0058, 0.8272, 0.8462], ["O", 0.2094, 0.7528, 0.7768], ["O", 0.6178, 0.6382, 0.6718], ["O", 0.1025, 0.0117, 0.9118]]}, "structure_after_r2scan": {"lattice_angstrom": [[9.567, 5.524, 0.0], [-9.567, 5.524, 0.0], [0.0, 0.0, 47.449]], "sites_fractional": [["Ga", 0.0029, 0.5011, 0.5927], ["Ga", 0.1661, 0.8302, 0.5922], ["Ga", 0.0059, 0.9961, 0.5921], ["Ga", 0.1679, 0.3305, 0.5879], ["Ga", 0.3367, 0.6686, 0.5898], ["Ga", 0.3347, 0.1697, 0.591], ["Ga", 0.5021, 0.5019, 0.5871], ["Ga", 0.6691, 0.8369, 0.5905], ["Ga", 0.5006, 0.999, 0.5909], ["Ga", 0.6645, 0.3277, 0.5927], ["Ga", 0.8325, 0.6611, 0.5931], ["Ga", 0.8362, 0.1663, 0.5906], ["N", 0.1687, 0.6666, 0.5778], ["N", 0.333, 0.9998, 0.5787], ["N", 0.1668, 0.1622, 0.5764], ["N", 0.3328, 0.5002, 0.5761], ["N", 0.5018, 0.8346, 0.5768], ["N", 0.5035, 0.334, 0.577], ["N", 0.6719, 0.6706, 0.5777], ["N", 0.8396, 0.0, 0.5782], ["N", 0.6696, 0.1661, 0.5778], ["N", 0.833, 0.4947, 0.5789], ["N", 0.9978, 0.828, 0.5784], ["N", 0.0007, 0.3343, 0.5779], ["Ga", 0.1666, 0.6668, 0.5368], ["Ga", 0.3329, 0.9997, 0.5372], ["Ga", 0.1666, 0.1652, 0.536], ["Ga", 0.3329, 0.5004, 0.5355], ["Ga", 0.5002, 0.8338, 0.5362], ["Ga", 0.5007, 0.3325, 0.5363], ["Ga", 0.6689, 0.6682, 0.5365], ["Ga", 0.8348, 0.0001, 0.5368], ["Ga", 0.6672, 0.1672, 0.5368], ["Ga", 0.8331, 0.499, 0.5375], ["Ga", 0.9994, 0.8325, 0.5372], ["Ga", 0.9995, 0.334, 0.5366], ["N", 0.0, 0.5, 0.5231], ["N", 0.1667, 0.8333, 0.5231], ["N", 0.0, 0.0, 0.5231], ["N", 0.1667, 0.3333, 0.5231], ["N", 0.3333, 0.6667, 0.5231], ["N", 0.3333, 0.1667, 0.5231], ["N", 0.5, 0.5, 0.5231], ["N", 0.6667, 0.8333, 0.5231], ["N", 0.5, 0.0, 0.5231], ["N", 0.6667, 0.3333, 0.5231], ["N", 0.8333, 0.6667, 0.5231], ["N", 0.8333, 0.1667, 0.5231], ["Ga", 0.0, 0.5, 0.4818], ["Ga", 0.1667, 0.8333, 0.4818], ["Ga", 0.0, 0.0, 0.4818], ["Ga", 0.1667, 0.3333, 0.4818], ["Ga", 0.3333, 0.6667, 0.4818], ["Ga", 0.3333, 0.1667, 0.4818], ["Ga", 0.5, 0.5, 0.4818], ["Ga", 0.6667, 0.8333, 0.4818], ["Ga", 0.5, 0.0, 0.4818], ["Ga", 0.6667, 0.3333, 0.4818], ["Ga", 0.8333, 0.6667, 0.4818], ["Ga", 0.8333, 0.1667, 0.4818], ["N", 0.1667, 0.6667, 0.4684], ["N", 0.3333, 1.0, 0.4684], ["N", 0.1667, 0.1667, 0.4684], ["N", 0.3333, 0.5, 0.4684], ["N", 0.5, 0.8333, 0.4684], ["N", 0.5, 0.3333, 0.4684], ["N", 0.6667, 0.6667, 0.4684], ["N", 0.8333, 1.0, 0.4684], ["N", 0.6667, 0.1667, 0.4684], ["N", 0.8333, 0.5, 0.4684], ["N", 0.0, 0.8333, 0.4684], ["N", 1.0, 0.3333, 0.4684], ["Ga", 0.1667, 0.6667, 0.4271], ["Ga", 0.3333, 1.0, 0.4271], ["Ga", 0.1667, 0.1667, 0.4271], ["Ga", 0.3333, 0.5, 0.4271], ["Ga", 0.5, 0.8333, 0.4271], ["Ga", 0.5, 0.3333, 0.4271], ["Ga", 0.6667, 0.6667, 0.4271], ["Ga", 0.8333, 1.0, 0.4271], ["Ga", 0.6667, 0.1667, 0.4271], ["Ga", 0.8333, 0.5, 0.4271], ["Ga", 0.0, 0.8333, 0.4271], ["Ga", 1.0, 0.3333, 0.4271], ["N", 0.0, 0.5, 0.4136], ["N", 0.1667, 0.8333, 0.4136], ["N", 0.0, 0.0, 0.4136], ["N", 0.1667, 0.3333, 0.4136], ["N", 0.3333, 0.6667, 0.4136], ["N", 0.3333, 0.1667, 0.4136], ["N", 0.5, 0.5, 0.4136], ["N", 0.6667, 0.8333, 0.4136], ["N", 0.5, 0.0, 0.4136], ["N", 0.6667, 0.3333, 0.4136], ["N", 0.8333, 0.6667, 0.4136], ["N", 0.8333, 0.1667, 0.4136], ["Ga", 0.0, 0.5, 0.3724], ["Ga", 0.1667, 0.8333, 0.3724], ["Ga", 0.0, 0.0, 0.3724], ["Ga", 0.1667, 0.3333, 0.3724], ["Ga", 0.3333, 0.6667, 0.3724], ["Ga", 0.3333, 0.1667, 0.3724], ["Ga", 0.5, 0.5, 0.3724], ["Ga", 0.6667, 0.8333, 0.3724], ["Ga", 0.5, 0.0, 0.3724], ["Ga", 0.6667, 0.3333, 0.3724], ["Ga", 0.8333, 0.6667, 0.3724], ["Ga", 0.8333, 0.1667, 0.3724], ["N", 0.1667, 0.6667, 0.3589], ["N", 0.3333, 1.0, 0.3589], ["N", 0.1667, 0.1667, 0.3589], ["N", 0.3333, 0.5, 0.3589], ["N", 0.5, 0.8333, 0.3589], ["N", 0.5, 0.3333, 0.3589], ["N", 0.6667, 0.6667, 0.3589], ["N", 0.8333, 1.0, 0.3589], ["N", 0.6667, 0.1667, 0.3589], ["N", 0.8333, 0.5, 0.3589], ["N", 0.0, 0.8333, 0.3589], ["N", 1.0, 0.3333, 0.3589], ["H", 0.3333, 1.0, 0.3374], ["H", 0.1667, 0.1667, 0.3374], ["H", 0.3333, 0.5, 0.3374], ["H", 0.5, 0.8333, 0.3374], ["H", 0.6667, 0.6667, 0.3374], ["H", 0.6667, 0.1667, 0.3374], ["H", 0.8333, 0.5, 0.3374], ["H", 0.0, 0.8333, 0.3374], ["H", 1.0, 0.3333, 0.3374], ["Ga", 0.9941, 0.5007, 0.9998], ["Ga", 0.1654, 0.834, 0.0027], ["Ga", 0.0004, 0.0057, 0.0001], ["Ga", 0.1702, 0.3334, 0.9991], ["Ga", 0.3296, 0.6643, 0.0009], ["Ga", 0.3293, 0.1665, 0.0007], ["Ga", 0.5009, 0.5049, 0.0011], ["Ga", 0.6666, 0.8296, 0.9991], ["Ga", 0.4995, 0.002, 0.0018], ["Ga", 0.6679, 0.3375, 0.9994], ["Ga", 0.8288, 0.6645, 0.9984], ["Ga", 0.8297, 0.1664, 0.0017], ["N", 0.1631, 0.665, 0.0143], ["N", 0.3329, 0.0018, 0.0147], ["N", 0.1661, 0.1682, 0.0146], ["N", 0.3314, 0.5002, 0.0144], ["N", 0.4995, 0.833, 0.0124], ["N", 0.499, 0.3339, 0.0123], ["N", 0.6687, 0.6688, 0.0146], ["N", 0.8306, 0.9996, 0.0139], ["N", 0.665, 0.1703, 0.0143], ["N", 0.8306, 0.5008, 0.0141], ["N", 0.9965, 0.8345, 0.0123], ["N", 0.0009, 0.3347, 0.0119], ["Ga", 0.1661, 0.6658, 0.055], ["Ga", 0.3335, 0.0007, 0.0553], ["Ga", 0.1665, 0.1671, 0.055], ["Ga", 0.3329, 0.4996, 0.0549], ["Ga", 0.5005, 0.833, 0.0543], ["Ga", 0.5003, 0.3335, 0.0542], ["Ga", 0.6676, 0.6674, 0.0548], ["Ga", 0.8328, 0.9993, 0.0547], ["Ga", 0.6666, 0.1678, 0.0551], ["Ga", 0.8329, 0.5004, 0.0547], ["Ga", 0.9982, 0.8331, 0.0541], ["Ga", 0.001, 0.3341, 0.054], ["N", 0.0, 0.5, 0.0682], ["N", 0.1667, 0.8333, 0.0682], ["N", 0.0, 0.0, 0.0682], ["N", 0.1667, 0.3333, 0.0682], ["N", 0.3333, 0.6667, 0.0682], ["N", 0.3333, 0.1667, 0.0682], ["N", 0.5, 0.5, 0.0682], ["N", 0.6667, 0.8333, 0.0682], ["N", 0.5, 0.0, 0.0682], ["N", 0.6667, 0.3333, 0.0682], ["N", 0.8333, 0.6667, 0.0682], ["N", 0.8333, 0.1667, 0.0682], ["Ga", 0.0, 0.5, 0.1095], ["Ga", 0.1667, 0.8333, 0.1095], ["Ga", 0.0, 0.0, 0.1095], ["Ga", 0.1667, 0.3333, 0.1095], ["Ga", 0.3333, 0.6667, 0.1095], ["Ga", 0.3333, 0.1667, 0.1095], ["Ga", 0.5, 0.5, 0.1095], ["Ga", 0.6667, 0.8333, 0.1095], ["Ga", 0.5, 0.0, 0.1095], ["Ga", 0.6667, 0.3333, 0.1095], ["Ga", 0.8333, 0.6667, 0.1095], ["Ga", 0.8333, 0.1667, 0.1095], ["N", 0.1667, 0.6667, 0.123], ["N", 0.3333, 1.0, 0.123], ["N", 0.1667, 0.1667, 0.123], ["N", 0.3333, 0.5, 0.123], ["N", 0.5, 0.8333, 0.123], ["N", 0.5, 0.3333, 0.123], ["N", 0.6667, 0.6667, 0.123], ["N", 0.8333, 1.0, 0.123], ["N", 0.6667, 0.1667, 0.123], ["N", 0.8333, 0.5, 0.123], ["N", 0.0, 0.8333, 0.123], ["N", 1.0, 0.3333, 0.123], ["Ga", 0.1667, 0.6667, 0.1642], ["Ga", 0.3333, 1.0, 0.1642], ["Ga", 0.1667, 0.1667, 0.1642], ["Ga", 0.3333, 0.5, 0.1642], ["Ga", 0.5, 0.8333, 0.1642], ["Ga", 0.5, 0.3333, 0.1642], ["Ga", 0.6667, 0.6667, 0.1642], ["Ga", 0.8333, 1.0, 0.1642], ["Ga", 0.6667, 0.1667, 0.1642], ["Ga", 0.8333, 0.5, 0.1642], ["Ga", 0.0, 0.8333, 0.1642], ["Ga", 1.0, 0.3333, 0.1642], ["N", 0.0, 0.5, 0.1777], ["N", 0.1667, 0.8333, 0.1777], ["N", 0.0, 0.0, 0.1777], ["N", 0.1667, 0.3333, 0.1777], ["N", 0.3333, 0.6667, 0.1777], ["N", 0.3333, 0.1667, 0.1777], ["N", 0.5, 0.5, 0.1777], ["N", 0.6667, 0.8333, 0.1777], ["N", 0.5, 0.0, 0.1777], ["N", 0.6667, 0.3333, 0.1777], ["N", 0.8333, 0.6667, 0.1777], ["N", 0.8333, 0.1667, 0.1777], ["Ga", 0.0, 0.5, 0.2189], ["Ga", 0.1667, 0.8333, 0.2189], ["Ga", 0.0, 0.0, 0.2189], ["Ga", 0.1667, 0.3333, 0.2189], ["Ga", 0.3333, 0.6667, 0.2189], ["Ga", 0.3333, 0.1667, 0.2189], ["Ga", 0.5, 0.5, 0.2189], ["Ga", 0.6667, 0.8333, 0.2189], ["Ga", 0.5, 0.0, 0.2189], ["Ga", 0.6667, 0.3333, 0.2189], ["Ga", 0.8333, 0.6667, 0.2189], ["Ga", 0.8333, 0.1667, 0.2189], ["N", 0.1667, 0.6667, 0.2324], ["N", 0.3333, 1.0, 0.2324], ["N", 0.1667, 0.1667, 0.2324], ["N", 0.3333, 0.5, 0.2324], ["N", 0.5, 0.8333, 0.2324], ["N", 0.5, 0.3333, 0.2324], ["N", 0.6667, 0.6667, 0.2324], ["N", 0.8333, 1.0, 0.2324], ["N", 0.6667, 0.1667, 0.2324], ["N", 0.8333, 0.5, 0.2324], ["N", 0.0, 0.8333, 0.2324], ["N", 1.0, 0.3333, 0.2324], ["H", 0.3333, 1.0, 0.2539], ["H", 0.1667, 0.1667, 0.2539], ["H", 0.3333, 0.5, 0.2539], ["H", 0.5, 0.8333, 0.2539], ["H", 0.6667, 0.6667, 0.2539], ["H", 0.6667, 0.1667, 0.2539], ["H", 0.8333, 0.5, 0.2539], ["H", 0.0, 0.8333, 0.2539], ["H", 1.0, 0.3333, 0.2539], ["Ga", 0.6568, 0.1673, 0.9459], ["Ga", 0.4976, 0.4224, 0.7074], ["O", 0.2401, 0.872, 0.7215], ["Ga", 0.5131, 0.6736, 0.6446], ["O", 0.6484, 0.1458, 0.9079], ["O", 0.5233, 0.016, 0.6292], ["Ga", 0.8127, 0.5146, 0.717], ["Ga", 0.0332, 0.8447, 0.7197], ["O", 0.0138, 0.8657, 0.7594], ["O", 0.5059, 0.5475, 0.9643], ["O", 0.9441, 0.8242, 0.8098], ["O", 0.9023, 0.6766, 0.864], ["O", 0.0349, 0.0125, 0.6322], ["Ga", 0.8502, 0.0506, 0.8364], ["Ga", 0.9634, 0.5597, 0.846], ["O", 0.6963, 0.8328, 0.9604], ["Ga", 0.1764, 0.3718, 0.6978], ["Ga", 0.3445, 0.5172, 0.9435], ["O", 0.6911, 0.336, 0.9598], ["O", 0.16, 0.4509, 0.8058], ["O", 0.5297, 0.0503, 0.7348], ["Ga", 0.7361, 0.6538, 0.881], ["Ga", 0.0138, 0.1626, 0.6434], ["O", 0.1421, 0.6399, 0.6784], ["O", 0.2966, 0.6393, 0.9621], ["O", 0.1252, 0.0476, 0.7128], ["O", 0.1806, 0.9771, 0.857], ["O", 0.7869, 0.7925, 0.9095], ["O", 0.9848, 0.5304, 0.9615], ["O", 0.2079, 0.3035, 0.7667], ["O", 0.8243, 0.557, 0.778], ["O", 0.8436, 0.1205, 0.7261], ["Ga", 0.3084, 0.0754, 0.7134], ["O", 0.9903, 0.649, 0.7269], ["Ga", 0.9236, 0.9631, 0.8966], ["O", 0.3159, 0.4192, 0.8556], ["Ga", 0.4976, 0.1392, 0.6535], ["O", 0.8644, 0.8604, 0.715], ["O", 0.9269, 0.3243, 0.7749], ["O", 0.0289, 0.5209, 0.6314], ["Ga", 0.5626, 0.78, 0.7601], ["O", 0.6639, 0.9488, 0.8241], ["Ga", 0.3259, 0.9949, 0.9477], ["O", 0.8992, 0.3863, 0.9097], ["Ga", 0.6824, 0.4732, 0.6518], ["O", 0.1417, 0.8167, 0.6304], ["O", 0.4839, 0.8758, 0.7768], ["Ga", 0.8281, 0.0058, 0.9478], ["Ga", 0.9466, 0.0486, 0.7053], ["O", 0.1915, 0.8343, 0.9642], ["O", 0.3482, 0.0926, 0.7577], ["O", 0.5223, 0.8932, 0.8775], ["O", 0.6475, 0.8437, 0.6293], ["O", 0.7688, 0.9715, 0.6792], ["Ga", 0.5614, 0.2248, 0.7493], ["O", 0.7245, 0.7788, 0.7724], ["O", 0.2889, 0.6401, 0.7393], ["Ga", 0.5453, 0.7907, 0.8508], ["Ga", 0.0596, 0.281, 0.7909], ["Ga", 0.2655, 0.0899, 0.8899], ["O", 0.3447, 0.1943, 0.6294], ["O", 0.169, 0.3125, 0.6265], ["Ga", 0.2759, 0.7763, 0.8128], ["O", 0.2164, 0.3373, 0.9613], ["O", 0.3418, 0.9956, 0.9104], ["Ga", 0.1559, 0.6692, 0.9474], ["Ga", 0.6521, 0.5662, 0.7665], ["O", 0.8713, 0.0836, 0.9123], ["Ga", 0.153, 0.9551, 0.6543], ["Ga", 0.3369, 0.239, 0.7771], ["Ga", 0.4898, 0.03, 0.8857], ["O", 0.7981, 0.6313, 0.9605], ["O", 0.4837, 0.5775, 0.9141], ["O", 0.6205, 0.0982, 0.6771], ["Ga", 0.0873, 0.5023, 0.8994], ["O", 0.3109, 0.2602, 0.9086], ["Ga", 0.3522, 0.9139, 0.7543], ["O", 0.2941, 0.13, 0.9623], ["Ga", 0.8284, 0.2105, 0.893], ["Ga", 0.6812, 0.0155, 0.6492], ["Ga", 0.3519, 0.4304, 0.8919], ["Ga", 0.0118, 0.7313, 0.7853], ["Ga", 0.8215, 0.4957, 0.9373], ["O", 0.7569, 0.3413, 0.733], ["O", 0.5037, 0.3858, 0.6693], ["O", 0.0028, 0.0548, 0.9626], ["O", 0.9435, 0.0875, 0.8], ["Ga", 0.9051, 0.9135, 0.7819], ["O", 0.6385, 0.3088, 0.6322], ["O", 0.0929, 0.5152, 0.8609], ["O", 0.6414, 0.1995, 0.7862], ["O", 0.3255, 0.053, 0.6732], ["O", 0.915, 0.9527, 0.858], ["Ga", 0.1934, 0.562, 0.6503], ["O", 0.0274, 0.8165, 0.6781], ["O", 0.7893, 0.1373, 0.9633], ["Ga", 0.1581, 0.6517, 0.7176], ["O", 0.7104, 0.5286, 0.9114], ["O", 0.2791, 0.4686, 0.6669], ["Ga", 0.3382, 0.0857, 0.8336], ["O", 0.822, 0.6267, 0.6315], ["O", 0.495, 0.0287, 0.9628], ["O", 0.4401, 0.1477, 0.8667], ["O", 0.8733, 0.1947, 0.8576], ["O", 0.8228, 0.5142, 0.6781], ["O", 0.5292, 0.3661, 0.7694], ["O", 0.4841, 0.5886, 0.7655], ["O", 0.0872, 0.7078, 0.8231], ["Ga", 0.2359, 0.5074, 0.8399], ["O", 0.3673, 0.6979, 0.8314], ["Ga", 0.6599, 0.6484, 0.9374], ["Ga", 0.6957, 0.7957, 0.6984], ["O", 0.3529, 0.6718, 0.6292], ["O", 0.8225, 0.4121, 0.8295], ["Ga", 0.9912, 0.6548, 0.6571], ["O", 0.6669, 0.5516, 0.7253], ["O", 0.1283, 0.674, 0.9111], ["O", 0.8487, 0.1475, 0.6299], ["O", 0.2854, 0.1814, 0.8121], ["O", 0.5952, 0.8442, 0.7231], ["O", 0.401, 0.9704, 0.8192], ["Ga", 0.1766, 0.1747, 0.94], ["Ga", 0.3038, 0.491, 0.7522], ["Ga", 0.6519, 0.0309, 0.7117], ["O", 0.6266, 0.6852, 0.8565], ["O", 0.4947, 0.5152, 0.6256], ["Ga", 0.576, 0.0247, 0.8026], ["O", 0.0641, 0.4191, 0.7177], ["O", 0.3317, 0.4093, 0.7187], ["O", 0.212, 0.4514, 0.9122], ["Ga", 0.8028, 0.3795, 0.7927], ["O", 0.475, 0.2487, 0.7158], ["O", 0.051, 0.2006, 0.6809], ["Ga", 0.3514, 0.3569, 0.6445], ["Ga", 0.9014, 0.3018, 0.7367], ["Ga", 0.0032, 0.8494, 0.8458], ["O", 0.2057, 0.7834, 0.7775], ["O", 0.5755, 0.6503, 0.678], ["O", 0.0975, 0.0257, 0.9119]]}, "definitions": "The barrier for holes is the channel's valence edge less the insulator's, and that for electrons is the insulator's conduction edge less the channel's. By our own rule, the glass's valence edge passes over one filled level for every 20 anions, which in oxides usually puts it 0.2 to 0.7 eV under the highest, and with nitrogen can put it further. Its conduction edge passes over up to as many empty levels that are spread over fewer than ten atoms.", "notes_on_the_results": {"known_limit": "Against 12 measured cases on GaN and SiC, ten of this method's conduction edges were within about 0.8 eV, as often high as low. MgO's was about 3 eV too low, and that of an oxide of Al and Ti 1.5 eV too high. So a change in the barrier for electrons between insulators was no better than predicting none. "}, "run_times": ["r²SCAN and HSE06 on the channel's crystal (4 atoms): 11 s on 16 vCPUs (Intel Xeon).", "melt, quench and vibrations of the glass with PET-MAD, 6 runs (125 atoms): 2,142 to 2,286 s each on 4 vCPUs (AMD EPYC).", "r²SCAN relaxation of the glass in the DFT code, 6 runs (125 atoms): 135 to 645 s each on 16 vCPUs (AMD EPYC, Intel Xeon).", "levels of the glass in the DFT code, once with HSE06 and twice with dielectric-dependent PBE0, 6 runs (125 atoms): 434 to 827 s each on 16 vCPUs (AMD EPYC).", "melt and quench of the insulator on the channel with PET-MAD, 10 runs (307 atoms): 1,399 to 2,267 s each on 16 vCPUs (AMD EPYC).", "r²SCAN relaxation of the stack in the DFT code, 10 runs (397 atoms): 241 to 685 s each on 16 vCPUs (AMD EPYC, Intel Xeon)."]}